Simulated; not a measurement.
{"formula": "MoRhPt6", "space_group": "C2/m", "property": "Bader charges", "method": {"name": "r²SCAN, with Bader's analysis of the density", "program": "our DFT code", "known_error": "In our tests on over 100 crystals, our DFT code's and VASP's mean charges of an element differed by 0.01 e in the median, and by about 0.3 e at most, in perchlorates, where our DFT code's match a calculation with all the electrons."}, "notes": ["Sites are numbered by element in the order of the structure's list, and are given only where an element's atoms differ by 0.05 e or more.", "A Bader charge is not an oxidation state: in a salt it's usually smaller, and in an alloy it also counts how the atoms share the space.", "Our own script averages the atoms' charges, and gives any maximum of the density on a bond between two like atoms of a non-metal or metalloid to those atoms.", "Electrons between the atoms, as in an electride, count as an atom's unless the density has a maximum there.", "The values leave out spin–orbit coupling."], "structure": {"cell": {"a": 8.823, "b": 3.889, "c": 7.831, "beta": 116.53}, "sites": [["Mo", "2a", 0, 0, 0], ["Rh", "2c", 0, 0, 0.5], ["Pt", "4i", 0.2508, 0, 0.8766], ["Pt", "4i", 0.2524, 0, 0.3741], ["Pt", "4i", 0.4974, 0, 0.7557]], "relaxed_in": "r²SCAN", "starting_structure": "a calculated one from the Alexandria database"}, "values": {"mean_charges_e": {"Mo": 1.32, "Rh": 0.23, "Pt": -0.26}, "charges_of_unlike_sites_e": {"Pt1": -0.31, "Pt2": -0.19, "Pt3": -0.28}, "mean_basin_volumes_Å3": {"Mo": 11.9, "Rh": 13.8, "Pt": 15.8}}, "ground_state": {"method": "r²SCAN", "program": "our DFT code", "energy_above_hull_meV_per_atom": 22, "magnetic_order": "none"}, "run_times": {"this_property": ["Our DFT code, r²SCAN single point with Bader charges (8 atoms, 800 k-points): 19 s on 16 vCPUs (AMD EPYC)."]}}